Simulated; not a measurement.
{"capacitor": "A film of wurtzite Al₀.₈₆B₀.₁₄N (0001), 8 cation planes thick, at the polar bulk's lattice, between Si-ended CoSi₂(111) electrodes", "model": "It's a periodic stack at 0 K, which starts as one domain with abrupt, coherent interfaces, though the search may move their outermost anions. One slab of the electrode joins the film's top to the next image's bottom, which shorts the capacitor. The cell's area is 55.8 Å², each plane has 7 of the film's cations, and the electrodes are strained onto it. The alloy is one ordered arrangement, with the same composition in every layer, and its rarer cations in zigzag chains of neighbours across the film, so its gap can differ from a random alloy's. Unless a change is named, the film starts stoichiometric, in whole bilayers. Polarisation is counted from the flat, layered form's, so it points to the metal-polar face.", "method": "Plane-wave PAW DFT in VASP 6.6.1 at 520 eV, with 4 irreducible k-points, Gaussian smearing of 0.15 eV and no spin. For each face the learned potential PET-MAD proposed structures, from a basin-hopping search of the registry and the outermost atoms' places, at one orientation of the electrode. Where it found several low ones, they were ranked by three DFT steps each, in a film of 6 cation planes whose middle was held as in the bulk. The whole stack's atoms and its third cell vector were then relaxed in r²SCAN+rVV10, with PET-MAD proposing the steps. Every other method is a single point on that structure. A barrier is the distance from the Fermi level to the film's band edge, extrapolated to its outermost cations along the straight line of the electrostatic potential at its middle's atoms, whose slope is the field. In a polar (001) fluorite that line is fitted with a tail from each face, which falls to 31% a plane, so its field is the one that the middle would have without the faces' distortions. r²SCAN+rVV10's edges are those of a crystal that repeats the film's middle, on a Γ-centred mesh and without spin–orbit coupling. Each other method's edges are those, moved by its difference from r²SCAN+rVV10 in the bulk. r²SCAN+rVV10, PBEsol, LDA and RPBE, whose gaps are too small, are each self-consistent in the whole stack. The values with HSE06's edges keep r²SCAN+rVV10's potential and Fermi level in the stack. The polarisation is the Berry phase of the crystal that repeats the middle, and the displacement field adds the electrons' response to the film's field, by PBEsol's optical permittivity. A layer's offset is null where it lacks a fifth or more of the bulk's anions. A contact is a pair within 1.2 times the sum of its covalent radii, and isn't a bond where anions lie between two metals.", "known_errors": "These ideal interfaces miss our marks against measured ones, which are rough, oxidised and full of defects. Our 52 barriers with HSE06's edges are a mean of 0.6 eV (28%) off, counting three that we couldn't calculate as wholly wrong, and their changes between electrodes 0.47 eV (94%), with 71% of signs right. In GaN the Fermi level always came out too near the valence band, by up to 1.2 eV. In our own tests, HSE06 in the whole stack differed from its edges alone by a mean of 0.15 eV, and by up to 0.7 (25%). An electrode twice as thick moved two stacks' barriers by up to 0.07 eV (3%), and Quantum ESPRESSO matched VASP's PBEsol barriers to a mean of 0.01 eV (under 1%). The barriers' changes on switching also miss our mark. Eight are a mean of 0.7 eV (130%) from measured ones, which is worse than guessing no change. SrRuO₃'s screening length on BaTiO₃ is 2.1 and 3.4 times two measured ones. An electrode twice as thick moved two stacks' changes by 0.05 eV (14 and 10%). Faces of nearly the same energy can have very different barriers, and the search can miss a lower one. Between HfO₂, Hf₀.₅Zr₀.₅O₂ and ZrO₂ on one electrode, beyond the usual shift between those films, 30% of the barriers differed by over 0.25 eV (14% of their mean), and the worst by 2.5 eV, which can reverse the change on switching. So such a difference may come from the face that was found, and not from the film or electrode.", "numerical_checks": "The relaxation took 9 DFT points, and left a largest force of 0.020 eV/Å. A single point with spin ended with no moment over 0.05 µB. A finer k-mesh moves PBEsol's barriers by up to 0.012 eV (0.3% of its gap), and the voltage across the film from 0.241 to 0.244 V (by 2%).", "doubts": ["The electrode is strained by up to 7.1%."], "the_film's_bulk": {"lattice": "stress-free", "atoms_in_its_cell": 28, "that_cell's_r²SCAN+rVV10_edges_A": [8.015, 8.035, 4.827], "angles_deg": [90.0, 90.0, 120.0], "gaps_eV": {"r²SCAN+rVV10": 5.15, "PBEsol": 4.47, "LDA": 4.57, "RPBE": 4.58, "TASK": 6.17, "HSE06": 5.92}, "the_polar_phase's_r²SCAN+rVV10_polarisation_across_the_film_uC_per_cm2": 138.1, "its_PBEsol_optical_permittivity": 4.79}, "the_electrodes": {"crystal": "fluorite-type CoSi₂", "face": "Si-ended CoSi₂(111)", "r²SCAN+rVV10_bulk_a_b_c_A": [5.307, 5.307, 5.307], "principal_strains_to_fit_the_film_percent": [7.1, 6.8], "atomic_planes": 9, "atoms_in_its_first_plane": {"Si": 4}}, "on_switching": {"about": "The downward state is the upward one inverted. Each polarity has its own lowest interfaces, so these include any change in their bonding or registry, which a real electrode may not follow. The effective screening length is ε₀ times the barrier's change over the displacement field's, and is negative where that bonding outweighs the imperfect screening.", "either_electrode": {"electron_barrier_with_the_polarisation_pointing_away_less_towards_it_eV": {"r²SCAN+rVV10": -0.28, "PBEsol": -0.24, "LDA": -0.22, "RPBE": -0.27, "the_methods_agree_in_sign": "yes", "PBEsol_on_a_finer_k-mesh": -0.24}, "r²SCAN+rVV10_effective_screening_length_A": -0.009}}, "polarised_upwards": {"outcome": "It stays polar, with 101% of the bulk's polarisation across its middle.", "between_the_outermost_cation_planes_A": 16.95, "barriers_at_the_bottom_and_top_eV": {"HSE06's edges on r²SCAN+rVV10's line-up": {"for_electrons": [2.86, 3.14], "for_holes": [3.07, 2.79]}, "r²SCAN+rVV10": {"for_electrons": [2.75, 3.03], "for_holes": [2.42, 2.14]}, "PBEsol": {"for_electrons": [2.3, 2.54], "for_holes": [2.18, 1.94]}, "LDA": {"for_electrons": [2.38, 2.6], "for_holes": [2.2, 1.98]}, "RPBE": {"for_electrons": [2.37, 2.64], "for_holes": [2.21, 1.94]}, "PBEsol_on_a_finer_k-mesh": {"for_electrons": [2.31, 2.55], "for_holes": [2.17, 1.93]}}, "upward_field_in_the_film_MV_per_cm": {"r²SCAN+rVV10": 1.7, "PBEsol": 1.4, "LDA": 1.3, "RPBE": 1.6}, "r²SCAN+rVV10_in_the_middle": {"upward_polarisation_of_its_structure_at_no_field_uC_per_cm2": 139.3, "upward_displacement_field_uC_per_cm2": 140.0, "strain_across_the_film_percent": 0.1}, "r²SCAN+rVV10_cation_planes_from_the_bottom": {"height_A": [0.0, 2.42, 4.84, 7.25, 9.67, 12.09, 14.51, 16.95], "cations'_offset_above_their_layer's_anions_A": [0.54, 0.56, 0.56, 0.56, 0.56, 0.56, 0.57, 0.58], "that_offset_in_the_bulk_A": [0.56, 0.56, 0.56, 0.56, 0.56, 0.56, 0.56, 0.56], "states_at_the_Fermi_level_per_eV_and_cation": [0.0022, 0.00022, 2.7e-05, 7.2e-06, 4.2e-05, 0.00026, 0.0018, 0.024], "cations'_mean_Bader_charge_e": [2.37, 2.37, 2.37, 2.37, 2.37, 2.37, 2.37, 2.25]}, "r²SCAN+rVV10_interfaces": {"bottom": {"outermost_cations_to_the_electrode's_first_plane_A": 2.34, "that_plane's_buckling_A": 0.28, "outermost_non-metals'_heights_beyond_those_cations_A": {"N": [0.39, 0.46, 0.51, 0.53, 0.57, 0.63, 0.67]}, "contacts_from_the_film_to_the_electrode": [{"pair": "N–Si", "per_nm2": 9.0, "shortest_and_mean_A": [1.83, 1.85]}, {"pair": "N–Co", "per_nm2": 3.6, "shortest_and_mean_A": [2.15, 2.23]}, {"pair": "Al–Co", "per_nm2": 3.6, "shortest_and_mean_A": [2.8, 2.87]}], "Bader_charge_of_the_electrode's_nearer_half_e_per_nm2": 5.68, "outermost_non-metals'_mean_Bader_charges_e": {"N": -2.3}, "search": "PET-MAD relaxed 192 structures, and DFT tried 4. In J/m² over the chosen one they had 0.00, 0.11, 0.23, 0.24 in r²SCAN+rVV10, roughly, and 0.00, 0.07, 0.11, 0.11 on PET-MAD."}, "top": {"outermost_cations_to_the_electrode's_first_plane_A": 2.34, "that_plane's_buckling_A": 0.1, "outermost_non-metals'_heights_beyond_those_cations_A": {"N": [-0.86, -0.63, -0.59, -0.56, -0.48, -0.48, -0.47]}, "contacts_from_the_film_to_the_electrode": [{"pair": "Al–Si", "per_nm2": 5.4, "shortest_and_mean_A": [2.43, 2.46]}, {"pair": "Al–Co", "per_nm2": 5.4, "shortest_and_mean_A": [2.66, 2.71]}], "Bader_charge_of_the_electrode's_nearer_half_e_per_nm2": -4.98, "outermost_non-metals'_mean_Bader_charges_e": {"N": -2.37}, "search": "PET-MAD relaxed 192 structures, and DFT tried 4. In J/m² over the chosen one they had 0.09, 0.00, 0.28, 0.33 in r²SCAN+rVV10, roughly, and -0.14, 0.00, 0.04, 0.07 on PET-MAD."}}, "r²SCAN+rVV10_structure": {"formula": "N56B8Al48Si24Co12", "cell_A": [[8.015, 0.0, 0.0], [-4.021, 6.956, 0.0], [1.791, -1.856, 28.437]], "only_these_atoms_are_printed": "those from 0.7 Å inside the outermost cations' planes to 3.7 Å outside", "atoms_x_y_z_A": "Si 2.12 5.68 -3.52; Co 0.06 4.56 -3.49; Si 0.02 2.13 -3.46; Co 3.97 4.23 -3.17; Co 1.82 0.74 -2.62; Co 6.28 1.06 -2.58; Si -1.86 3.63 -2.43; Si 1.82 3.31 -2.41; Si 0.16 6.61 -2.36; Si 4.05 2.12 -2.35; Si 3.96 6.29 -2.15; N -1.71 4.22 -0.67; N 1.34 3.41 -0.63; N 0.44 6.35 -0.57; N 1.51 0.36 -0.53; N 4.02 2.30 -0.51; N 3.57 5.68 -0.46; N 7.04 1.20 -0.39; Al 4.54 4.05 -0.08; Al -0.45 2.96 -0.07; Al 1.77 5.14 -0.05; Al -1.31 5.99 -0.02; Al 5.26 1.02 0.03; Al 2.28 1.92 0.04; B 0.09 0.15 0.15; N 2.27 1.77 16.32; N -1.36 6.17 16.36; B 1.72 0.39 16.38; N 1.72 5.05 16.39; N -0.56 3.15 16.47; N 5.28 1.02 16.47; N 4.49 3.98 16.48; Al 3.48 5.49 16.90; Al 1.23 3.32 16.95; Al 0.49 6.36 16.98; Al 7.04 1.41 17.11; Al -1.83 4.44 17.17; Al 4.00 2.25 17.17; Si 3.79 6.23 19.24; Si 1.80 2.78 19.25; Si -0.24 6.29 19.33; Si 5.74 2.74 19.34; Co -0.29 1.55 19.68; Co 3.78 1.66 19.75; Co 1.77 5.16 19.81; Co -2.14 5.00 19.91; Si -0.15 3.86 20.26; Si 1.75 0.47 20.41; Si 3.74 3.97 20.48; Si 5.75 0.47 20.51"}}, "notes_on_the_results": {"doubts": ["In this stack, the bottom electrode's planes 2 and 3, counted from the film, rearranged, with atoms up to 0.5 Å (rms) from its crystal's sites."]}, "run_times": ["r²SCAN+rVV10 relaxation of the film's bulk crystal in VASP (28 atoms): 6,604 s on 32 vCPUs (AMD EPYC).", "r²SCAN+rVV10, PBEsol, LDA, RPBE, TASK band edges of the film's bulk crystal in VASP (28 atoms): 261 s on 32 vCPUs (Intel Xeon).", "HSE06 band edges of the film's bulk crystal in VASP (28 atoms): 4,354 s on 32 vCPUs (AMD EPYC).", "r²SCAN+rVV10 Berry phases and PBEsol optical permittivity of the film's bulk crystal in VASP (28 atoms): 1,156 s on 32 vCPUs (AMD EPYC).", "r²SCAN+rVV10 relaxation of an electrode's bulk crystal in VASP (12 atoms): 708 s on 16 vCPUs (AMD EPYC).", "search for an interface's structure with the learned potential PET-MAD, 2 runs (92 atoms): 441 to 675 s each on 32 vCPUs (AMD EPYC).", "first relaxation of a capacitor with the learned potential PET-MAD, 8 runs (120 to 148 atoms): 13 to 23 s each on 8 vCPUs (AMD EPYC, Intel Xeon).", "r²SCAN+rVV10 relaxation of a capacitor in VASP, with steps from PET-MAD, 9 runs (120 to 148 atoms): 1,029 to 3,449 s each on 32 vCPUs (AMD EPYC, Intel Xeon).", "r²SCAN+rVV10 single point of a capacitor in VASP, with Bader charges by critic2 (148 atoms): 775 s on 32 vCPUs (AMD EPYC).", "PBEsol, LDA, RPBE single points of a capacitor in VASP (148 atoms): 881 s on 32 vCPUs (AMD EPYC).", "PBEsol single point of a capacitor in VASP (148 atoms): 417 s on 32 vCPUs (Intel Xeon).", "r²SCAN+rVV10 single point of a capacitor with spin in VASP (148 atoms): 1,682 s on 32 vCPUs (Intel Xeon).", "single points of a capacitor in VASP, with no result: 1,286 s on 32 vCPUs (AMD EPYC).", "r²SCAN+rVV10 band edges and Berry phase of a crystal that repeats the film's middle in VASP (28 atoms): 254 s on 32 vCPUs (Intel Xeon)."]}